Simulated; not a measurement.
{"formula": "BaZrO3", "space_group": "Imma", "property": "effective masses", "method": {"name": "r²SCAN without spin–orbit coupling or phonons, as the bare bands' conductivity masses, averaged over each edge's carriers at 300 K", "program": "The DFT code and BoltzTraP2 26.3.1", "known_error": "In our tests against HSE06 with spin–orbit coupling, r²SCAN's mean masses were 8% off for the electrons of 12 semiconductors and 13% off for the holes of nine, which were mostly too light."}, "notes": ["A carrier's mass is the harmonic mean over directions.", "The distance to the next band is the least at one k-point, among the states within 0.1 eV of the edge.", "The remaining notes are on the crystal's structure and ground state.", "The gap in r²SCAN is typically 20 to 30% too narrow, by our tests."], "structure": {"cell": {"a": 5.946, "b": 8.408, "c": 5.947}, "sites": [["Ba", "4e", 0, 0.25, 0.5], ["Zr", "4a", 0, 0, 0], ["O", "4e", 0, 0.25, 0.0098], ["O", "8g", 0.25, 0.5049, 0.25]], "relaxed_in": "r²SCAN", "starting_structure": "a calculated one from the Open Quantum Materials Database"}, "values": {"electron_mass_mₑ": 0.56, "electron_masses_by_direction_mₑ": {"along a": 0.55, "along c": 0.55, "along b": 0.58}, "electron_density_of_states_mass_mₑ": 1.5, "effective_density_of_conduction_states_at_300_K_per_cm3": 4.5e+19, "conduction_bottom_at": "Γ", "distance_to_the_next_conduction_band_eV": 0.0, "hole_mass_mₑ": 2.1, "hole_masses_by_direction_mₑ": {"along c": 2.0, "along a": 2.0, "along b": 2.1}, "hole_density_of_states_mass_mₑ": 6.8, "effective_density_of_valence_states_at_300_K_per_cm3": 4.5e+20, "valence_top_at": "Γ", "distance_to_the_next_valence_band_eV": 0.0}, "ground_state": {"method": "r²SCAN", "program": "dft", "energy_above_hull_meV_per_atom": 0, "magnetic_order": "none"}, "notes_on_the_results": {"notes": ["Three bands meet at the conduction bottom.", "Three bands meet at the valence top.", "The remaining notes are on the crystal's structure and ground state.", "The crystal's relaxation began in space group Pnma with 20 atoms in the primitive cell, and ended within 0.03 Å of the higher symmetry of space group Imma."]}, "run_times": {"this_property": ["r²SCAN single point with band energies, 2 runs (10 atoms, 4×4×4 k-mesh): 6 s (bands at 1 k-point) and 10 s (bands at 64 k-points) on 4 vCPUs (AMD EPYC).", "r²SCAN single point with band energies, 5 runs (10 atoms, 4×4×4 k-mesh): from 6 s (bands at 250 k-points) to 12 s (bands at 320 k-points) on 16 vCPUs (AMD EPYC), summing to 43 s.", "BoltzTraP2, band interpolation and Boltzmann transport (10 atoms, 9 bands, 823 irreducible k-points): 39 s on 4 vCPUs (AMD EPYC).", "Together these used 15 vCPU-minutes."]}}